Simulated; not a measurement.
{"formula": "Ca4Te3S", "space_group": "P2/c", "property": "spin–orbit splittings at the band edges", "method": {"name": "r²SCAN with spin–orbit coupling", "program": "dft", "known_error": "In our tests on 11 semiconductors with no atom heavier than tellurium, r²SCAN's split-off energies were typically 5% under the measured ones (in Carrier and Wei, arXiv:cond-mat/0403409), while its gaps are usually too narrow, and its spin splittings have had only one test against measurement (Sakano et al., arXiv:1205.3005)."}, "notes": ["The bands, and so the gap, were made self-consistent with spin–orbit coupling, with no atom moved.", "The crystal has an inversion, which with time reversal keeps every level twofold, so no band's spins are split.", "The remaining notes are on the crystal's structure and ground state.", "The gap in r²SCAN+rVV10 is typically 20 to 30% too narrow, by our tests.", "With spin–orbit coupling a gap in r²SCAN+rVV10 is usually too narrow, so it needn't be nearer the real one than the gap without."], "structure": {"cell": {"a": 7.588, "b": 8.762, "c": 7.561, "beta": 109.51}, "sites": [["Ca", "4g", 0.2569, 0.1373, 0.0126], ["Ca", "4g", 0.2701, 0.3855, 0.4957], ["Te", "2e", 0, 0.1262, 0.25], ["Te", "2e", 0, 0.6234, 0.25], ["Te", "2f", 0.5, 0.8733, 0.25], ["S", "2f", 0.5, 0.3797, 0.25]], "relaxed_in": "r²SCAN+rVV10", "starting_structure": "a calculated one from the Alexandria database"}, "values": {"r²SCAN_gap_without_the_coupling_eV": 1.87, "r²SCAN_gap_with_the_coupling_eV": 1.65, "valence_top_at": "Γ", "conduction_bottom_at": "Γ", "valence_split_off_energy_eV": 0.75, "valence_spin_splitting_meV": 0, "valence_spin_splitting_coefficient_α_eV_Å": 0, "conduction_spin_splitting_meV": 0, "conduction_spin_splitting_coefficient_α_eV_Å": 0}, "ground_state": {"method": "r²SCAN+rVV10", "program": "dft", "energy_above_hull_meV_per_atom": 45, "magnetic_order": "none"}, "notes_on_the_results": {"notes": ["Without the coupling, the valence edge at Γ has three levels within 155 meV. With it, the second pair of levels there lies 109 meV lower than the first, and the third 811 meV lower. That fits one threefold level which the crystal field has split, with a split-off energy of 748 meV, though the levels' orbitals weren't examined.", "Without the coupling, the conduction edge isn't a threefold level that lies clear of the other bands, so it gets no split-off energy."]}, "run_times": {"this_property": ["r²SCAN single point (16 atoms, 3×3×3 k-mesh): 12 s on 4 vCPUs (AMD EPYC).", "r²SCAN single point (16 atoms, 90 k-points): 14 s on 16 vCPUs (AMD EPYC).", "r²SCAN single point with band energies, 2 runs (16 atoms, 3×3×3 k-mesh): 10 s (bands at 20 k-points) and 13 s (bands at 70 k-points) on 16 vCPUs (AMD EPYC).", "r²SCAN+SOC single point with band energies (16 atoms, 3×3×3 k-mesh, with a search for the band edges over many further k-points): 29 s on 16 vCPUs (AMD EPYC).", "Together these used 18 vCPU-minutes."]}}